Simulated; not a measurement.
{"formula": "Sb2OS2", "space_group": "P4/nmm", "property": "orbital make-up of the electronic states", "method": {"name": "r²SCAN+rVV10, with Löwdin's projections of the states", "program": "our DFT code", "known_error": "In our tests on 61 crystals, our DFT code and VASP agreed within 0.05 eV on a centre and 1 point on a share nine times in ten, but another choice of orbitals often changes a share by 10 to 60% of itself, and typically moves a centre by 0.1 eV, or by 0.3 for an early metal's d and 0.7 for a metal's p."}, "notes": ["Our DFT code projects the states on free atoms' orbitals, made orthogonal by Löwdin's method, and our own script averages over energy, so counts and shares are approximate.", "A shell's centre is the mean energy of the middle 80% of its filled states, over all its element's atoms, and its marks are the means around their 10% and 90% points. Its count includes its share of the bonds, so a formally empty shell has one too.", "What a shell has below the lowest energy that is counted, as in the 2s bands of N, O and F, is left out, so its count can be short.", "Energies are from the valence-band top, and states are counted down to −12 eV, or −17 for Sb 5s. A shell may have gaps between its marks, so its centre is a mean and needn't be a level. Weight in a distant band can pull a mark far out, and the centre too.", "The shares of the highest filled and the lowest empty state are means over any states that are degenerate with them. Those within 0.3 eV can differ, since a flatter band nearby can outweigh that state.", "The rest of the states lies in shells that aren't named, such as most elements' outer s, or in no orbital, as between the atoms.", "These states are calculated without spin–orbit coupling, which would split Sb 5p, and could mix or swap the make-up of the band edges.", "The remaining notes are on the crystal's structure and ground state.", "The ground state's two gaps alone don't show whether spin–orbit coupling has inverted the bands.", "With spin–orbit coupling a gap in r²SCAN+rVV10 is usually too narrow, unless the bands are inverted, so it needn't be nearer the real one than the gap without."], "caution": "The crystal's structure or ground state is in some doubt; see the notes after the results.", "structure": {"origin_choice": 2, "cell": {"a": 3.836, "c": 13.536}, "sites": [["Sb", "2c", 0.25, 0.25, 0.09], ["Sb", "2c", 0.25, 0.25, 0.6355], ["O", "2a", 0.75, 0.25, 0], ["S", "2c", 0.25, 0.25, 0.3837], ["S", "2c", 0.25, 0.25, 0.8133]], "relaxed_in": "r²SCAN+rVV10", "starting_structure": "a guess, made by putting other elements into another crystal's structure, and relaxing or resizing it with learned potentials"}, "values": {"filled_shells": {"Sb 5s": {"electrons_per_atom": 1.8, "centre_eV": -8.57, "lower_mark_eV": -13.0, "upper_mark_eV": -1.8}, "Sb 5p": {"electrons_per_atom": 1.8, "centre_eV": -4.88, "lower_mark_eV": -7.2, "upper_mark_eV": -2.1}, "O 2p": {"electrons_per_atom": 4.9, "centre_eV": -5.31, "lower_mark_eV": -9.0, "upper_mark_eV": -2.8}, "S 3p": {"electrons_per_atom": 4.6, "centre_eV": -3.5, "lower_mark_eV": -7.1, "upper_mark_eV": -1.6}}, "shares_within_0.3_eV_of_the_valence_band_top_percent": {"S 3p": 55, "Sb 5s": 24, "Sb 5p": 14, "O 2p": 3, "the rest": 4}, "shares_within_0.3_eV_of_the_conduction_band_bottom_percent": {"Sb 5p": 66, "S 3p": 15, "Sb 5s": 3, "O 2p": 2, "the rest": 14}, "shares_of_the_highest_filled_state_percent": {"S 3p": 61, "Sb 5s": 28, "Sb 5p": 7, "O 2p": 1, "the rest": 3}, "shares_of_the_lowest_empty_state_percent": {"Sb 5p": 51, "S 3p": 17, "Sb 5s": 7, "O 2p": 6, "the rest": 20}}, "ground_state": {"method": "r²SCAN+rVV10", "program": "our DFT code", "energy_above_hull_meV_per_atom": 69, "magnetic_order": "none"}, "notes_on_the_results": {"notes": ["The remaining notes are on the crystal's structure and ground state.", "The crystal lies 69 meV per atom above another structure of this formula, a measured one (COD 9009342) in space group P-1.", "In r²SCAN+rVV10, a gap as narrow as this crystal's is often half the real one, or less."]}, "run_times": {"this_property": ["Our DFT code, r²SCAN+rVV10 single point with density of states (10 atoms, 192 k-points, 900-point k-mesh for the density of states): 15 s on 16 vCPUs (Intel Xeon)."]}}